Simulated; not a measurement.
{"formula": "CaTiSi2O7", "space_group": "C2", "property": "large polarons", "method": {"name": "r²SCAN, by Fröhlich's model and Feynman's solution of it, from the band masses, the Born charges and the vibrations at Γ", "program": "dft", "known_error": "In our tests on six simple semiconductors and halides, the electrons' coupling lay within 20% of the value that follows from measurements in five (listed by Devreese, arXiv:cond-mat/0004497) and was half of it in CuCl (whose measured phonon we took from memory), and holes, edges of d or f bands and compounds of Pb, Bi or Po weren't tested."}, "notes": ["Masses are in electron masses, at the polar phonons' energy from each band edge, and α is the Fröhlich coupling. The model leaves out short-range forces, which can trap a carrier whatever its α.", "Here k is in the reciprocal vectors of the cell that is given.", "The remaining notes are on the crystal's structure and ground state.", "In a wide-gap oxide of Ti, V, Nb, Ta, Mo or W, the gap in r²SCAN is typically 0 to 15% below the measured edge of absorption, by our tests."], "caution": "Some of these results are doubtful; see the notes after them.", "structure": {"cell": {"a": 6.72, "b": 8.293, "c": 4.595, "beta": 100.71}, "sites": [["Ca", "2a", 0, 0, 0], ["Ti", "2a", 0, 0.602, 0], ["Si", "4c", 0.2143, 0.2764, 0.4229], ["O", "2b", 0, 0.2046, 0.5], ["O", "4c", 0.1246, 0.7859, 0.2725], ["O", "4c", 0.1714, 0.4449, 0.2384], ["O", "4c", 0.2207, 0.6378, 0.7932]], "relaxed_in": "r²SCAN", "starting_structure": "a calculated one from the Alexandria database"}, "values": {"electron_frohlich_coupling": null, "electron_polaron_binding_meV": null, "electron_polaron_mass_m_e": null, "hole_frohlich_coupling": 5.45, "hole_polaron_binding_meV": 428, "hole_polaron_mass_m_e": null, "mean_longitudinal_polar_phonon_meV": 70}, "ground_state": {"method": "r²SCAN", "program": "dft", "energy_above_hull_meV_per_atom": 29, "magnetic_order": "none"}, "notes_on_the_results": {"notes": ["ε∞ is 3.63 and ε₀ is 16.4, and 1/ε∞ − 1/ε₀, as a mean over directions, is 0.211. The longitudinal polar modes that screen most lie between 21 and 135 meV. One mean stands for them only roughly.", "Electrons, at Γ: the conductivity mass is 8.2, and α uses ⟨√m⟩² = 8.7. Summed over the polar modes, α is 9.15, and with a mean phonon of 71 meV the length √(ħ/2mω) is 2.5 Å. The polaron is bound by 839 meV, and its mass is 990. With the band's anisotropy, the coupling is taken to add to the polaron's mass as α = 10.16 would in a round band. The polaron's binding and mass are unsure, since so strongly coupled a carrier may well trap itself and hop, which a large polaron's model doesn't describe. None of these numbers for the electrons counts as a value, since in r²SCAN another valley at the zone-boundary point k = (0, 1, 0), or a flat stretch of the band, lies within 0.05 eV of their edge, and the model leaves that out.", "Holes, at Γ: the conductivity mass is 2.7, and α uses ⟨√m⟩² = 3.2. Summed over the polar modes, α is 5.45, and with a mean phonon of 72 meV the length √(ħ/2mω) is 4.1 Å. The polaron is bound by 428 meV, and its mass is 41. With the band's anisotropy, the coupling is taken to add to the polaron's mass as α = 7.06 would in a round band. By direction and band, the masses run from about 1.3 to 7.0 or more, so one mass stands for them only roughly. The polaron's mass counts as no value, since at so strong a coupling it rises steeply with any error in α, and the carrier may trap itself."]}, "run_times": {"this_property": ["r²SCAN DFPT Γ-point phonons, permittivity and Born charges with their ground state (11 atoms, 75 k-points, further k-points of its own for the field's response): 16 s on 16 vCPUs (AMD EPYC).", "r²SCAN single point with band energies, 7 runs (11 atoms, 75 k-points): from 9 s (bands at 12 k-points) to 20 s (bands at 105 k-points) on 4 vCPUs (AMD EPYC), summing to 77 s.", "Together these used 9.4 vCPU-minutes."]}}